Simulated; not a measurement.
{"material": "amorphous C₅₈Si₁₆N₁₄H₁₂ at 2.920 g/cm³", "family": "covalent amorphous films", "design": {"base": "C", "second": "H", "second_percent": 12, "third": "N", "third_percent": 14, "fourth": "Si", "fourth_percent": 16, "packing": 98}, "nominal_atomic_percent": {"C": 58.0, "H": 12.0, "N": 14.0, "Si": 16.0}, "method": "One cell of this glass, which learned potentials quenched from the melt and DFT then relaxed. One cell's values scatter about the glass's. Springs hindered gas molecules from forming while it was hot, and where there is Si they also hinder any O from bonding to C or H. The density is an input. So fast a quench leaves far more dangling bonds than a real film has, and the composition may really crystallise or unmix. VASP then calculated the cells in r²SCAN+rVV10 at one k-point, without spin. A learned potential proposes how the ions follow a strain or a field, and directions in which it slides are pinned. That can leave one cell's modulus a fifth too high. The moduli are Voigt's averages, an upper bound. Neighbours are counted within 0.4 Å of the sum of their covalent radii but not across four-membered rings, and their means are over the atoms other than hydrogen. The mean bond length averages each kind of bond's median, and leaves out bonds to hydrogen. The formation energy is from the elements' crystals and molecules, with no correction. The electrons' responses are plain r²SCAN's. The spectrum is of independent electrons on a finer mesh, with the empty bands raised by HSE06's shift. The index is at 633 nm, from ε∞ in a finite field, with that spectrum's dispersion.", "check_against_measurements": {"summary": "Against measurements on deposited films, at their measured densities, this method's mean error, and its root-mean-square error in a change, were: Young's modulus 15% high and 31% (9 cases, and 4 with no value); index 31% high and 76% (10 cases, and 7 with no value); dielectric constant κ 4% low and 23% (13 cases, and 1 with no value). Over amorphous materials of all sorts, they were 1% high and 2% for 50 bond lengths, and 1% high and 13% for 53 coordination numbers. The index did no better than predicting no change. No formation energy or thermal conductivity was compared.", "properties": {"Young's modulus": {"bar": "missed, with an error in a change of 31%, against a bar of 22% and 143% for predicting no change", "least_change_taken_as_resolved": "37%"}, "dielectric constant κ": {"bar": "missed, with an error in a change of 23%, against a bar of 15% and 40% for predicting no change", "least_change_taken_as_resolved": "27%"}, "mean bond length": {"bar": "missed, with an error in a change of 2.7% among films, against a bar of 2% and 22% for predicting no change", "least_change_taken_as_resolved": "4%"}, "mean coordination number": {"bar": "missed, with an error in a change of 13% (15% among films), against a bar of 10% and 69% for predicting no change", "least_change_taken_as_resolved": "17%"}}, "failed": {"refractive index": "an error in a change of 76%, against a bar of 3.5% and 18% for predicting no change"}}, "atoms_in_the_cell": {"C": 62, "H": 13, "N": 15, "Si": 17}, "density_g_per_cm3": 2.92, "youngs_modulus_gpa": 315.065, "mean_coordination": 3.394, "mean_bond_length_angstrom": 1.578, "formation_energy_ev_per_atom": 0.141, "pressure_gpa": 22.449, "bulk_modulus_gpa": 245.065, "shear_modulus_gpa": 122.524, "hse06_gap_between_levels_at_gamma_ev": 0.762, "failures": ["It gave no response to a field. The electrons didn't reach self-consistency."], "structure_from_the_learned_potential": {"cubic_cell_side_angstrom": 9.367, "positions_angstrom": {"C": [[4.227, 5.396, 0.232], [0.928, 2.613, 1.428], [6.272, 7.827, 6.61], [6.882, 2.484, 0.01], [5.45, 2.088, 3.988], [7.988, 1.465, 3.442], [4.887, 2.421, 5.197], [5.846, 3.062, 7.359], [2.847, 0.14, 0.909], [1.902, 3.708, 1.47], [7.215, 6.171, 1.263], [7.733, 7.291, 0.67], [4.705, 3.502, 8.102], [1.057, 1.276, 2.037], [5.519, 4.949, 2.404], [2.866, 5.479, 9.023], [5.126, 4.601, 8.826], [4.319, 9.119, 7.289], [4.868, 6.691, 0.71], [5.854, 6.314, 1.814], [0.511, 6.446, 9.266], [0.427, 5.111, 0.15], [9.093, 7.51, 0.284], [8.152, 2.091, 0.563], [2.471, 0.79, 2.055], [5.202, 1.929, 1.613], [6.89, 8.753, 3.939], [3.4, 2.041, 6.857], [5.492, 7.613, 9.002], [8.958, 8.719, 2.644], [7.597, 4.844, 1.29], [3.182, 5.103, 3.618], [5.25, 8.807, 6.378], [3.477, 2.676, 5.524], [1.699, 5.198, 6.09], [9.089, 3.001, 0.94], [3.183, 0.62, 6.746], [6.881, 1.978, 4.195], [5.905, 2.429, 6.182], [3.372, 1.12, 3.119], [6.522, 4.082, 1.854], [7.127, 0.15, 0.177], [6.269, 7.095, 7.851], [6.185, 2.874, 1.292], [7.972, 0.122, 3.358], [4.108, 0.119, 0.331], [0.525, 8.642, 0.538], [6.462, 4.806, 8.474], [4.64, 1.664, 2.888], [7.062, 1.89, 5.545], [8.238, 0.763, 0.764], [7.0, 3.453, 8.182], [6.218, 1.18, 9.018], [3.522, 2.801, 8.01], [6.764, 8.214, 0.232], [0.033, 0.23, 1.499], [1.895, 8.752, 0.103], [4.437, 8.613, 8.592], [1.755, 4.41, 0.064], [5.045, 1.074, 0.54], [4.367, 4.514, 2.971], [8.791, 4.374, 0.755]], "H": [[6.014, 1.029, 7.973], [2.904, 3.312, 1.622], [1.509, 1.579, 8.936], [6.045, 0.057, 4.043], [4.123, 7.337, 1.163], [5.179, 9.288, 5.428], [7.979, 3.392, 7.732], [7.741, 5.763, 7.261], [9.101, 9.157, 8.084], [8.303, 7.976, 2.165], [4.041, 4.842, 1.144], [4.31, 3.453, 2.997], [7.593, 3.922, 5.548]], "N": [[8.339, 4.58, 5.764], [8.875, 7.291, 5.58], [1.894, 7.714, 4.411], [7.896, 0.931, 6.153], [6.653, 6.028, 4.422], [2.216, 7.044, 2.103], [0.816, 3.434, 4.12], [6.946, 5.918, 7.891], [0.667, 2.725, 6.981], [2.257, 7.445, 7.008], [1.037, 0.952, 4.909], [4.31, 5.541, 6.276], [0.129, 5.872, 3.368], [4.616, 7.434, 4.132], [0.399, 9.253, 7.329]], "Si": [[0.179, 1.205, 6.368], [1.751, 2.886, 8.356], [7.692, 8.563, 5.663], [0.831, 7.441, 3.095], [3.228, 4.516, 5.32], [2.898, 5.924, 7.266], [5.368, 6.569, 5.463], [0.363, 1.885, 3.646], [1.204, 6.999, 5.779], [0.528, 3.926, 5.782], [6.1, 7.256, 3.334], [2.132, 6.953, 0.405], [2.745, 1.053, 4.875], [2.004, 8.934, 7.681], [8.308, 5.886, 4.683], [1.409, 4.649, 3.068], [3.137, 6.918, 3.571]]}}, "structure_relaxed_by_dft": {"cubic_cell_side_angstrom": 9.367, "positions_angstrom": {"C": [[4.257, 5.411, 0.202], [0.952, 2.611, 1.398], [6.245, 7.815, 6.594], [6.89, 2.49, 0.023], [5.435, 2.038, 4.009], [7.957, 1.477, 3.427], [4.866, 2.394, 5.216], [5.824, 3.044, 7.373], [2.846, 0.142, 0.913], [1.918, 3.72, 1.468], [7.236, 6.19, 1.291], [7.747, 7.293, 0.682], [4.687, 3.493, 8.097], [1.058, 1.275, 2.029], [5.517, 4.974, 2.399], [2.87, 5.478, 9.036], [5.136, 4.624, 8.788], [4.35, 9.145, 7.296], [4.885, 6.702, 0.692], [5.854, 6.328, 1.807], [0.522, 6.44, 9.203], [0.444, 5.126, 0.14], [9.118, 7.502, 0.284], [8.16, 2.101, 0.579], [2.466, 0.787, 2.052], [5.176, 1.97, 1.599], [6.898, 8.754, 3.934], [3.391, 2.053, 6.859], [5.535, 7.637, 9.013], [8.956, 8.733, 2.649], [7.617, 4.852, 1.306], [3.171, 5.107, 3.619], [5.264, 8.831, 6.359], [3.475, 2.703, 5.54], [1.679, 5.204, 6.091], [9.104, 3.015, 0.936], [3.193, 0.615, 6.752], [6.857, 1.95, 4.216], [5.874, 2.384, 6.207], [3.372, 1.116, 3.116], [6.514, 4.106, 1.836], [7.15, 0.157, 0.204], [6.247, 7.085, 7.807], [6.162, 2.891, 1.281], [7.962, 0.129, 3.353], [4.115, 0.122, 0.33], [0.53, 8.621, 0.539], [6.469, 4.805, 8.406], [4.626, 1.663, 2.889], [7.034, 1.851, 5.576], [8.268, 0.78, 0.766], [7.0, 3.439, 8.182], [6.235, 1.18, 9.036], [3.501, 2.791, 8.028], [6.776, 8.237, 0.289], [0.047, 0.225, 1.498], [1.918, 8.738, 0.106], [4.454, 8.618, 8.578], [1.775, 4.432, 0.083], [5.047, 1.075, 0.534], [4.353, 4.527, 2.948], [8.8, 4.387, 0.761]], "H": [[6.058, 1.024, 7.982], [2.93, 3.348, 1.63], [1.499, 1.537, 8.961], [6.045, 0.046, 4.042], [4.133, 7.348, 1.15], [5.169, 9.284, 5.396], [7.969, 3.366, 7.708], [7.797, 5.778, 7.27], [9.104, 9.126, 8.082], [8.297, 7.981, 2.195], [4.125, 4.809, 1.121], [4.313, 3.464, 2.983], [7.576, 3.919, 5.574]], "N": [[8.334, 4.575, 5.762], [8.866, 7.279, 5.568], [1.887, 7.725, 4.418], [7.899, 0.916, 6.155], [6.645, 6.035, 4.419], [2.191, 7.045, 2.11], [0.816, 3.422, 4.133], [6.991, 5.926, 7.892], [0.638, 2.715, 7.012], [2.268, 7.447, 7.002], [1.025, 0.956, 4.917], [4.286, 5.547, 6.279], [0.125, 5.871, 3.368], [4.602, 7.443, 4.124], [0.396, 9.229, 7.32]], "Si": [[0.177, 1.195, 6.381], [1.722, 2.862, 8.394], [7.684, 8.548, 5.665], [0.822, 7.454, 3.105], [3.206, 4.522, 5.314], [2.873, 5.914, 7.277], [5.352, 6.558, 5.463], [0.337, 1.881, 3.644], [1.197, 7.003, 5.785], [0.525, 3.917, 5.804], [6.085, 7.273, 3.319], [2.134, 6.949, 0.413], [2.734, 1.042, 4.891], [2.006, 8.926, 7.689], [8.299, 5.873, 4.67], [1.4, 4.646, 3.075], [3.127, 6.921, 3.567]]}}, "run_times": ["melt and quenches on learned NEPs in LAMMPS, and an anneal on PET-MAD-S 1.6, 6 runs (107 to 110 atoms): 4,668 to 5,433 s each on 4 vCPUs (AMD EPYC, Intel Xeon).", "r²SCAN+rVV10 relaxation in VASP, 5 runs (107 to 110 atoms): 325 to 360 s each on 16 vCPUs (AMD EPYC, Intel Xeon).", "r²SCAN response to a field in VASP, with no result, 2 runs: 38 to 3,162 s each on 16 vCPUs (AMD EPYC).", "r²SCAN+rVV10 elastic constants in VASP, 5 runs (107 to 110 atoms): 350 to 865 s each on 16 vCPUs (AMD EPYC, Intel Xeon).", "HSE06 levels in VASP, 4 runs (107 to 110 atoms): 60 to 371 s each on 16 vCPUs (Intel Xeon).", "r²SCAN optical spectrum in VASP, 4 runs (107 to 110 atoms): 185 to 371 s each on 16 vCPUs (AMD EPYC).", "r²SCAN response to a field in VASP, 2 runs (107 to 110 atoms): 920 to 1,318 s each on 16 vCPUs (AMD EPYC).", "r²SCAN+rVV10 force constants in VASP, with no result: 316 s on 16 vCPUs (AMD EPYC).", "r²SCAN+rVV10 force constants in VASP (110 atoms): 596 s on 16 vCPUs (AMD EPYC)."]}